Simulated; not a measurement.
{"formula": "CaCo(AsO4)(OH)", "space_group": "P2_12_12_1", "property": "altermagnetism and spin splitting", "method": {"name": "r²SCAN+U (U = 2.3 eV on Co)", "program": "dft", "known_error": "Its classing of a given order agreed with a second analysis for all 137 antiferromagnets in our tests, and r²SCAN overstated the largest splitting by 40% in the one metal that we set against photoemission (Yang et al., arXiv:2405.12575)."}, "notes": ["In the calculated order, spins are parallel out to 2.97 Å, and opposed in all of the Co–Co pairs at 5.77 Å and in half at 5.93 Å. The real crystal's pattern can be another.", "The remaining notes are on the crystal's structure and ground state.", "In our tests on oxides, the gap in r²SCAN with a U missed measured ones by 0.5 eV on average, and was about as often too wide as too narrow.", "r²SCAN+U can choose the wrong magnetic order, or give one to a crystal that really has none."], "values": {"is_altermagnet": true, "largest_spin_moment_within_a_sphere_μB": 2.56, "wave_type": "d", "mean_splitting_in_the_top_1_eV_of_filled_states_eV": 0.008, "mean_splitting_in_the_bottom_1_eV_of_empty_states_eV": 0.007, "largest_splitting_in_those_filled_states_eV": 0.056, "is_clearly_below_other_sorts_of_order": true, "best_other_order_less_best_altermagnet_meV_per_magnetic_atom": 1.1}, "structure": {"cell": {"a": 5.929, "b": 7.502, "c": 8.976}, "sites": [["Ca", "4a", 0.0235, 0.1299, 0.3296], ["Co", "4a", 0.2445, 0.2586, 0.9938], ["H", "4a", 0.0179, 0.9879, 0.0235], ["As", "4a", 0.0175, 0.6209, 0.821], ["O", "4a", 0.0057, 0.1024, 0.0746], ["O", "4a", 0.0105, 0.9457, 0.5584], ["O", "4a", 0.0921, 0.7894, 0.9362], ["O", "4a", 0.2316, 0.149, 0.7697], ["O", "4a", 0.2423, 0.6019, 0.7049]], "relaxed_in": "r²SCAN+U (U = 2.3 eV on Co)", "starting_structure": "a measured one from the Crystallography Open Database"}, "ground_state": {"method": "r²SCAN+U", "program": "dft", "energy_above_hull_meV_per_atom": 0, "magnetic_order": "antiferromagnetic"}, "notes_on_the_results": {"notes": ["It is an altermagnet, of d-wave type. No translation or inversion takes one spin's atoms to the other's, but a twofold screw rotation does. So the two spins' bands are split, with a sign that changes across two surfaces through Γ. Of the orders that were searched, the best that isn't an altermagnet lies 1.1 meV per Co higher. That compares the best order of each sort on the structure and k-points of the search's rougher runs, and so leaves out what each gains by relaxing. An order that alternates from cell to cell is no altermagnet. For each of the 7 distinct ways to double the cell, the one that is most like this order was also run, with no atom moved from this order's own relaxed structure. The lowest of those, which alternates across the (001) planes, lies 2.1 meV per Co higher. The energy that is given for the best other order counts the lowest of the doubled cells too.", "The splittings leave out spin–orbit coupling, and are between each band and the same band of the other spin at its k-point. A mean splitting is over a mesh of 251 k-points that is skewed to keep off the planes where symmetry allows no splitting. The largest splitting found in the top 1 eV of the filled states is 0.056 eV, between −0.49 and −0.43 eV from the valence top, at a point near k = (0.41, 0.28, 0.3). Bands are paired in order of energy, which understates a splitting where they cross. Here k is in the reciprocal axes of the conventional cell."]}, "run_times": {"this_property": ["r²SCAN+U single point with band energies (36 atoms, 120 k-points, bands at 125 k-points, spin-polarised): 2.6 min on 16 vCPUs (AMD EPYC).", "r²SCAN+U single point, 8 runs (spin-polarised): from 38 s (36 atoms, 64 k-points) to 2.5 min (72 atoms, 32 k-points) on 16 vCPUs (AMD EPYC), summing to 9.3 min.", "Together these used 3.2 vCPU-hours."]}}